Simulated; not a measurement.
{"formula": "C26H26Br2N4O2", "space_group": "P-1", "property": "spin–orbit splittings at the band edges", "method": {"name": "r²SCAN with spin–orbit coupling", "program": "dft", "known_error": "In our tests on 11 semiconductors with no atom heavier than tellurium, r²SCAN's split-off energies were typically 5% under the measured ones (in Carrier and Wei, arXiv:cond-mat/0403409), while its gaps are usually too narrow, and its spin splittings have had only one test against measurement (Sakano et al., arXiv:1205.3005)."}, "notes": ["The bands, and so the gap, were made self-consistent with spin–orbit coupling, with no atom moved.", "The crystal has an inversion, which with time reversal keeps every level twofold, so no band's spins are split.", "Coordinates of k are in the reciprocal axes of the conventional cell."], "caution": "The crystal's structure or ground state is in some doubt; see the notes after the results.", "structure": {"cell": {"a": 4.651, "b": 7.524, "c": 16.749, "alpha": 95.63, "beta": 91.79, "gamma": 94.7}, "sites": [["C", "2i", 0.0833, 0.0024, 0.4669], ["C", "2i", 0.0884, 0.1542, 0.4137], ["C", "2i", 0.1459, 0.1969, 0.0628], ["C", "2i", 0.196, 0.1548, 0.2109], ["C", "2i", 0.2687, 0.2903, -0.0047], ["C", "2i", 0.282, 0.8803, 0.4311], ["C", "2i", 0.2982, 0.2641, 0.1437], ["C", "2i", 0.3343, 0.2647, 0.6711], ["C", "2i", 0.3458, 0.23, 0.2907], ["C", "2i", 0.3948, 0.2101, 0.9331], ["C", "2i", 0.3823, 0.7156, 0.4444], ["C", "2i", 0.3963, 0.9591, 0.364], ["C", "2i", 0.4204, 0.3581, 0.6074], ["H", "2i", -0.0384, 0.154, 0.216], ["H", "2i", 0.0845, 0.7825, 0.9334], ["H", "2i", 0.1603, 0.0524, 0.0511], ["H", "2i", 0.2567, 0.435, -0.0003], ["H", "2i", 0.2422, 0.0151, 0.1969], ["H", "2i", 0.2665, 0.4063, 0.1587], ["H", "2i", 0.2765, 0.3618, 0.31], ["H", "2i", 0.3053, 0.6447, 0.4934], ["H", "2i", 0.3362, 0.485, 0.5992], ["H", "2i", 0.4088, 0.066, 0.9268], ["H", "2i", 0.4848, 0.2839, 0.8859], ["H", "2i", 0.42, 0.7573, 0.7145], ["H", "2i", 0.4682, 0.7417, 0.8613], ["O", "2i", 0.0485, 0.714, 0.5821], ["N", "2i", 0.2827, 0.1192, 0.3552], ["N", "2i", 0.4167, 0.1067, 0.6862], ["Br", "2i", 0.0854, 0.371, 0.7466]], "relaxed_in": "r²SCAN+rVV10", "starting_structure": "a measured one from the Crystallography Open Database"}, "values": {"r²SCAN_gap_without_the_coupling_eV": 1.29, "r²SCAN_gap_with_the_coupling_eV": 1.29, "valence_top_at": "near k = (0.5, −0.46, 0.46)", "conduction_bottom_at": "near k = (0.5, −0.46, 0.46)", "valence_spin_splitting_meV": 0, "valence_spin_splitting_coefficient_α_eV_Å": 0, "conduction_spin_splitting_meV": 0, "conduction_spin_splitting_coefficient_α_eV_Å": 0}, "ground_state": {"method": "r²SCAN+rVV10", "program": "dft", "energy_above_hull_meV_per_atom": 237, "magnetic_order": "none"}, "notes_on_the_results": {"notes": ["Without the coupling, neither edge is a threefold level that lies clear of the other bands, so no split-off energy is given.", "The remaining notes are on the crystal's structure and ground state.", "Its volume ends 5% smaller than in the measured structure from which it began. The calculation leaves out thermal and zero-point expansion.", "In our tests on crystals of molecules, so narrow a gap in r²SCAN+rVV10 was typically 25 to 40% narrower than HSE06's, which may itself be too narrow."]}, "run_times": {"this_property": ["r²SCAN single point, 2 runs (60 atoms): 6 s (18 k-points) and 13 s (70 k-points) on 16 vCPUs (AMD EPYC).", "r²SCAN single point with band energies, 2 runs (60 atoms, 18 k-points): 14 s (bands at 67 k-points) and 30 s (bands at 62 k-points) on 16 vCPUs.", "r²SCAN+SOC single point with band energies (60 atoms, 18 k-points, with a search for the band edges over many further k-points): 25 s on 16 vCPUs (AMD EPYC).", "Together these used 23 vCPU-minutes."]}}